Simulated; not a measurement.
{"formula": "MgAl2O4", "space_group": "Fd-3m", "property": "vacancy", "of": {"defect": "Al vacancy", "charge": 0}, "method": {"name": "r²SCAN supercell, relaxed in a fixed cell", "program": "dft", "known_error": "In 25 pure metals the vacancy's energy was 0.3 eV from the measured one on average and up to 1.1 eV off, and five vacancies other than O's in compounds with a gap were 0.2 to 1.1 eV too low; no alloy or metallic compound was checked, and of magnetic compounds only two oxides, whose O vacancies were 0.3 and 0.9 eV too high."}, "notes": ["It is in a supercell of 112 atoms that repeats every 11.4 Å.", "In the compound the chemical potential of Al is at most its element's, and wherever it is lower, the vacancy costs less by as much.", "Only the neutral defect was calculated, though in a crystal with a gap a charged one may cost less.", "The remaining notes are on the crystal's structure and ground state.", "The gap in r²SCAN is typically 20 to 30% too narrow, by our tests."], "caution": "Some of these results are doubtful; see the notes after them.", "values": {"formation_energy_with_its_atom_put_in_its_element_eV": 13.25, "the_same_with_no_atom_moved_eV": 14.16, "element_as": "fcc Al (space group Fm-3m)", "change_of_net_moment_muB": 3.0}, "structure": {"origin_choice": 2, "cell": {"a": 8.085}, "sites": [["Mg", "8a", 0.125, 0.125, 0.125], ["Al", "16d", 0.5, 0.5, 0.5], ["O", "32e", 0.2636, 0.2636, 0.2636]], "relaxed_in": "r²SCAN", "starting_structure": "a measured one from the Crystallography Open Database"}, "ground_state": {"method": "r²SCAN", "program": "dft", "energy_above_hull_meV_per_atom": 0, "magnetic_order": "none"}, "notes_on_the_results": {"notes": ["Relaxing moves the nearest atoms: 6 O by 0.19 Å outwards.", "The crystal's gap in r²SCAN is 6.20 eV, and the vacancy leaves 2.0 electrons in it, about 0.5 eV above the valence band, and 3.0 empty states in it, about 0.9 eV above the valence band.", "Many real oxides, nitrides and halides trap a hole on one or two anions beside a cation's vacancy, and a functional without exact exchange tends to spread it. So such a vacancy's empty levels may lie much deeper in the gap, and nothing here shows that it is a shallow acceptor.", "A learned potential (PET-OMat) gave DFT its first guess, and found no other low minimum by pushing the atoms around this vacancy. Three further starting structures for DFT had a new bond between two of the vacancy's anions. Those gave no clearly lower form. Also relaxed: the same site from a starting structure with bonded anions, 0.78 eV higher (its largest move is O's 0.78 Å, its shortest new contact is O–O at 1.36 Å and its highest filled level lies about 0.9 eV above the valence band)."]}, "run_times": {"this_property": ["The learned potential PET-OMat, relaxations of a supercell with a vacancy (111 atoms, 1 defect position): 82 s on 16 vCPUs (AMD EPYC).", "r²SCAN relaxation in a fixed cell, 9 runs (2×2×2 k-mesh): from 23 s (112 atoms, 4 steps) to 2.2 min (111 atoms, spin-polarised, 10 steps) on 16 vCPUs (AMD EPYC), summing to 8.9 min.", "r²SCAN single point, 16 runs (111 atoms, spin-polarised): from 28 s to 2.2 min (both of those: 2×2×2 k-mesh) on 16 vCPUs (AMD EPYC), summing to 16 min.", "r²SCAN single point, 2 runs (14 atoms): 4 s (128 k-points) and 5 s (4×4×4 k-mesh) on 4 vCPUs.", "Together these used 6.9 vCPU-hours.", "Its runs, timed or not, include those on the perfect crystal, but not any shared ones behind its element's energy."]}}